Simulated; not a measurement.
{"formula": "BaH2Cl4", "space_group": "Fddd", "property": "electric field gradients and quadrupole couplings", "method": {"name": "r²SCAN+rVV10", "program": "dft", "known_error": "In our tests on 74 crystals, 83 quadrupole couplings of various elements lay typically 10% from the measured ones, and within 25% four times in five, though small ones can be far off."}, "notes": ["The gradients are for atoms at rest. Vzz is the tensor's principal value of largest size. A coupling is the size of eQVzz/h, for the isotope's tabulated quadrupole moment Q (Stone, IAEA, INDC(NDS)-0833, 2021).", "Our tests had no ²H.", "The remaining notes are on the crystal's structure and ground state.", "The gap of a halide in r²SCAN+rVV10 is typically 25 to 35% too narrow, by our tests."], "structure": {"origin_choice": 2, "cell": {"a": 7.206, "b": 13.826, "c": 13.914}, "sites": [["Ba", "8a", 0.125, 0.125, 0.125], ["H", "16g", 0.125, 0.125, 0.5109], ["Cl", "32h", 0.0251, 0.2949, 0.9851]], "relaxed_in": "r²SCAN+rVV10", "starting_structure": "a calculated one from the Open Quantum Materials Database"}, "values": {"sites": {"Ba": {"Vzz_1e21_V_per_m2": 3.54, "asymmetry": 0.58, "isotope": "137Ba", "quadrupole_coupling_size_MHz": 20.2, "highest_NQR_line_MHz": 10.6}, "H": {"Vzz_1e21_V_per_m2": 0.63, "asymmetry": 0.01, "isotope": "2H", "quadrupole_coupling_size_MHz": 0.043, "highest_NQR_line_MHz": 0.033}, "Cl": {"Vzz_1e21_V_per_m2": 13.6, "asymmetry": 0.33, "Vzz_axis": "towards a neighbouring H", "isotope": "35Cl", "quadrupole_coupling_size_MHz": 26.8, "highest_NQR_line_MHz": 13.7}}}, "ground_state": {"method": "r²SCAN+rVV10", "program": "dft", "energy_above_hull_meV_per_atom": 56, "magnetic_order": "none"}, "notes_on_the_results": {"notes": ["By Löwdin's projections, Cl's p orbital along the axis of Vzz holds 1.61 electrons, and the two across it 1.91 each on average. These counts move charge from anions to cations, so they compare only between sites with like neighbours, and to about 0.03 electron. In our tests such counts followed large changes of a gradient, but not always those of about 10%."]}, "run_times": {"this_property": ["r²SCAN+rVV10 single point with electric field gradients (14 atoms, 5×5×5 k-mesh): 38 s on 4 vCPUs (Intel Xeon).", "r²SCAN+rVV10 single point (14 atoms, 5×5×5 k-mesh): 51 s on 4 vCPUs (Intel Xeon).", "Together these used 5.9 vCPU-minutes."]}}